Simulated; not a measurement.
{"formula": "Pd7GaAs2", "space_group": "I4/mmm", "property": "electric field gradients and quadrupole couplings", "method": {"name": "r²SCAN", "program": "dft", "known_error": "In our tests on 74 crystals, 83 quadrupole couplings of various elements lay typically 10% from the measured ones, and within 25% four times in five, though small ones can be far off."}, "notes": ["The gradients are for atoms at rest. Vzz is the tensor's principal value of largest size. A coupling is the size of eQVzz/h, for the isotope's tabulated quadrupole moment Q (Stone, IAEA, INDC(NDS)-0833, 2021). A site's number counts its element's sites in the structure's order."], "caution": "Some of these results are doubtful; see the notes after them.", "values": {"sites": {"Pd1": {"Vzz_1e21_V_per_m2": null}, "Pd2": {"Vzz_1e21_V_per_m2": null}, "Pd3": {"Vzz_1e21_V_per_m2": null}, "Ga": {"Vzz_1e21_V_per_m2": -1.45, "asymmetry": 0.0, "isotope": "69Ga", "quadrupole_coupling_size_MHz": 5.99, "highest_NQR_line_MHz": 2.99}, "As": {"Vzz_1e21_V_per_m2": -3.59, "asymmetry": 0.0, "Vzz_axis": "along c", "isotope": "75As", "quadrupole_coupling_size_MHz": 27.0, "highest_NQR_line_MHz": 13.5}}}, "structure": {"cell": {"a": 3.966, "c": 20.183}, "sites": [["Pd", "2a", 0, 0, 0], ["Pd", "4d", 0, 0.5, 0.25], ["Pd", "8g", 0, 0.5, 0.0949], ["Ga", "2b", 0, 0, 0.5], ["As", "4e", 0, 0, 0.1698]], "relaxed_in": "r²SCAN", "starting_structure": "a calculated one from the Alexandria database"}, "ground_state": {"method": "r²SCAN", "program": "dft", "energy_above_hull_meV_per_atom": 31, "magnetic_order": "none"}, "notes_on_the_results": {"notes": ["In 10²¹ V/m², Vzz comes out as −4.9 (asymmetry 0.00) at Pd1, +1.73 (asymmetry 0.00) at Pd2 and +3.18 (asymmetry 0.87) at Pd3. That isn't given as a value, since it's what is left of large parts that cancel, on which our codes have disagreed.", "By Löwdin's projections, As's p orbital along the axis of Vzz holds 1.23 electrons, and the two across it 1.16 each on average. These counts move charge from anions to cations, so they compare only between sites with like neighbours, and to about 0.03 electron. In our tests an imbalance of under 0.2 electron followed the gradient poorly.", "At Ga, a coarser mesh of k-points may change the gradient by up to a quarter, or by 0.04 × 10²¹ V/m² where it is small.", "Where the asymmetry is near 1, Vzz's sign and axis say little."]}, "run_times": {"this_property": ["r²SCAN single point with electric field gradients (10 atoms, 2,700 k-points): 16 s on 16 vCPUs (AMD EPYC).", "r²SCAN single point with electric field gradients (10 atoms, 1,152 k-points): 33 s on 4 vCPUs (AMD EPYC).", "r²SCAN single point (10 atoms, 675 k-points): 31 s on 4 vCPUs (AMD EPYC).", "Together these used 8.5 vCPU-minutes."]}}